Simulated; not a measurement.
{"material": "amorphous SiO₂/largely crystalline HfO₂ with an oxide layer of 50% U and 50% Zr", "family": "dipole layers between amorphous silica and largely crystalline hafnia", "design": {"dopant": "U", "codopant": "Zr", "share": 50}, "added_cations_1e14_per_cm2": {"U": 3.63, "Zr": 3.63}, "method": "Learned potentials made this structure. NEP89 quenched the two films, and PET-MAD relaxed them, and then, with every mass set to 25 u, melted the middle of the stack at 5000 K, held it at 3200 K for 4.5 ps, cooled it to 1400 K in 9 ps and then to 100 K, and relaxed it. r²SCAN at 500 eV (PAW, Γ point, dipole correction) then relaxed it for up to 12 steps, towards 0.12 eV/Å. Atoms tagged 0 stayed where the potentials put them, and those tagged 2 moved as one body. The undoped stacks' and crystalline oxides' values were calculated beforehand in the DFT code, with the same PAW files. A threshold shift is the vacuum step of a blank, which is the same stack with a layer of HfO₂, less this stack's.", "check_against_measurements": "This method missed its check: for six elements, differences between mean shifts were 0.32 V off, where 0.25 was allowed and predicting no change gives 0.44. That supports a large change's direction, and not its size. The other quantities are unchecked. No measured shift was compared for U. No measured shift was compared for Zr.", "limits": "There is no silicon channel, gate metal or fixed charge, and the layer was put at the interface by hand. The potentials have no explicit long-range electrostatics. PET-MAD's energies favour large dipoles more than r²SCAN's do, so it probably exaggerates differences between layers. The slab's free faces can set its gap. The melt's height is fixed by an assumed volume for each oxide, which the added thickness mostly repeats.", "note": "This is one small glass. Its step scatters from glass to glass by 0.6 to 1.2 V, depending on the layer, so only the mean of many is a prediction. A state's shares are as the DFT code divides it among the atoms, and another division would give other shares.", "zero_of_the_shifts": "The blank only adds HfO₂ to HfO₂, which should shift nothing, yet its vacuum step lies 0.26 ± 0.05 V from that of the stack with no layer, for an unknown cause. So the zero of these shifts is unsure by about that much, and those from the blank were mostly more negative than the measured ones. This layer's mean shift is negative from the blank and positive from the stack with no layer, so the calculation doesn't show which way it moves a threshold.", "threshold_shift_of_all_cells_V": {"mean": -0.184, "standard_error": 0.067, "cells": 123, "mean_from_the_stack_with_no_layer": 0.084}, "r2SCAN": {"vacuum_step_hafnia_less_silica_eV": -1.525, "slab_gap_eV": 1.996, "highest_filled_state_shares": {"O": 0.9, "Si": 0.0, "Hf": 0.02, "U": 0.07, "Zr": 0.01}, "lowest_empty_state_shares": {"O": 0.08, "Si": 0.0, "Hf": 0.0, "U": 0.92, "Zr": 0.0}, "threshold_shift_V": -0.083, "largest_force_left_eV_per_angstrom": 0.115, "dopants": {"U": {"effective_coordination_number": 3.69, "oxygen_bond_angstrom": 1.935, "share_of_its_oxygens_on_Si": 0.07, "share_of_its_oxygens_on_Hf": 0.5}, "Zr": {"effective_coordination_number": 4.51, "oxygen_bond_angstrom": 2.032, "share_of_its_oxygens_on_Si": 0.4, "share_of_its_oxygens_on_Hf": 0.27}}, "Si_O_Si_bridges": 44, "oxygens_on_one_Si": 8, "O_O_bonds": 0}, "structure_from_the_learned_potentials": {"cell_angstrom": [10.5, 10.5, 30.0], "elements": "O O O Si O Si O Si O O O Si Si O Si O Si O O Si O O O Si Si O O O Si Si O Si O Si O Si O Si O Si O O Si O Si O O O O Si O O O O O O O O O O Si O Si O Si O O O O O Si O Hf Hf O Hf O O O O O O Hf O Hf Hf O Hf O Hf O O O O O Hf Hf Hf O O Hf O Hf O O O O Hf Hf O O O Hf O O O Hf O O Hf O O O Hf O O O O O O Hf O Hf O O O Hf O O Hf O O Hf O O O O U O O O O O O Zr O O O U O O U U O O O O O Zr O Zr Zr", "tags": "1110100110100011111010010000001110010101011001001011010100111100100011102221121221221211112211121112121211212121221211222122212121112122121212211111111111111111111111111111", "positions_angstrom": [[2.543, 5.93, 9.996], [5.577, 7.209, 17.129], [4.807, 0.331, 9.939], [3.048, 6.274, 8.523], [5.685, 5.565, 9.716], [3.704, 4.766, 6.058], [3.866, 1.414, 7.569], [3.543, 10.298, 10.892], [1.155, 10.037, 12.24], [5.513, 8.206, 5.443], [6.557, 5.075, 12.155], [8.765, 9.824, 6.376], [5.03, 0.634, 8.385], [2.208, 0.648, 5.62], [1.046, 9.871, 13.871], [4.032, 8.894, 11.505], [5.626, 7.074, 9.093], [6.878, 9.561, 14.853], [8.452, 1.457, 9.867], [8.962, 6.721, 6.567], [2.996, 7.029, 16.237], [8.94, 5.704, 7.847], [10.147, 10.12, 5.532], [0.54, 7.039, 13.28], [7.987, 1.631, 8.363], [7.657, 6.452, 5.597], [0.04, 3.918, 9.004], [5.44, 9.821, 7.494], [5.764, 9.775, 5.887], [8.961, 4.293, 8.644], [3.324, 4.157, 16.044], [5.634, 8.608, 11.656], [0.998, 1.542, 9.347], [3.611, 1.467, 5.968], [2.461, 5.691, 5.455], [5.3, 5.813, 12.892], [8.666, 0.412, 7.566], [8.904, 1.517, 11.378], [1.766, 6.825, 7.702], [1.087, 10.426, 9.122], [6.324, 6.992, 7.641], [8.019, 4.388, 9.974], [2.465, 5.207, 11.424], [6.371, 1.542, 8.436], [6.106, 6.777, 6.035], [7.767, 1.822, 12.462], [8.414, 3.063, 7.714], [5.112, 5.533, 5.632], [2.459, 9.974, 9.784], [1.471, 6.856, 6.093], [6.222, 8.106, 10.193], [10.46, 9.54, 9.904], [4.819, 0.511, 5.292], [1.44, 6.013, 12.4], [8.879, 8.308, 6.972], [3.915, 5.254, 12.158], [3.632, 4.993, 7.679], [3.628, 3.132, 5.646], [1.384, 8.247, 14.097], [10.196, 2.481, 11.397], [10.362, 9.374, 11.495], [5.64, 7.392, 12.703], [1.202, 9.896, 6.038], [1.726, 8.403, 5.558], [6.51, 4.485, 10.64], [1.096, 9.805, 7.642], [4.09, 7.516, 8.722], [7.354, 10.024, 5.559], [9.155, 10.433, 11.859], [1.892, 3.713, 10.982], [0.698, 2.944, 10.175], [10.402, 6.494, 5.825], [4.199, 9.381, 24.274], [9.456, 9.376, 24.286], [5.346, 0.628, 24.708], [3.276, 9.384, 20.551], [1.777, 3.999, 20.975], [0.42, 2.376, 22.89], [2.008, 9.12, 18.967], [5.672, 5.88, 22.889], [5.342, 4.13, 24.704], [4.317, 4.122, 20.804], [4.195, 5.877, 24.274], [8.202, 2.376, 22.704], [5.869, 0.597, 19.342], [1.537, 0.628, 23.172], [7.049, 4.145, 21.058], [0.525, 7.663, 19.437], [6.369, 9.986, 12.126], [3.142, 5.805, 20.551], [0.423, 9.378, 22.891], [8.197, 5.879, 22.703], [1.85, 0.624, 20.819], [10.045, 9.589, 19.638], [4.695, 2.304, 19.094], [1.532, 7.626, 23.168], [8.355, 5.938, 20.532], [3.185, 2.363, 20.501], [7.016, 7.632, 21.06], [2.906, 0.632, 24.647], [0.478, 4.094, 19.155], [0.099, 7.622, 24.702], [5.758, 4.103, 19.288], [5.342, 7.628, 24.705], [0.711, 2.662, 15.481], [7.352, 0.637, 20.948], [8.16, 0.628, 24.665], [5.774, 7.65, 19.141], [4.196, 2.377, 24.276], [4.316, 7.545, 20.59], [2.945, 5.874, 22.685], [7.124, 9.226, 19.083], [1.533, 4.126, 23.169], [2.951, 9.389, 22.687], [4.64, 9.479, 18.957], [5.677, 9.381, 22.895], [8.45, 2.584, 20.685], [6.479, 0.83, 17.398], [2.902, 4.129, 24.643], [9.454, 2.373, 24.286], [0.417, 5.875, 22.886], [9.575, 4.329, 20.641], [8.157, 7.628, 24.66], [6.787, 4.128, 23.186], [0.099, 4.125, 24.704], [6.906, 5.898, 19.167], [2.949, 2.376, 22.686], [0.951, 5.085, 16.904], [2.903, 7.63, 24.637], [9.632, 0.827, 17.636], [8.351, 9.221, 20.631], [5.211, 5.545, 14.464], [9.451, 5.874, 24.285], [9.563, 7.535, 20.89], [8.156, 4.127, 24.66], [8.206, 9.386, 22.704], [0.693, 0.603, 18.939], [0.103, 0.625, 24.707], [1.808, 7.674, 21.075], [6.791, 0.629, 23.189], [4.409, 0.607, 20.888], [5.676, 2.378, 22.896], [6.786, 7.629, 23.186], [2.109, 0.187, 14.718], [1.623, 5.869, 19.254], [7.868, 1.551, 15.282], [3.589, 0.987, 11.958], [4.616, 5.586, 16.512], [0.618, 7.975, 17.153], [1.733, 0.33, 17.187], [9.432, 3.73, 17.663], [5.903, 4.18, 17.216], [4.022, 1.662, 16.454], [7.288, 2.505, 19.069], [8.141, 0.167, 13.897], [10.014, 10.103, 14.338], [9.66, 6.177, 18.765], [10.141, 7.911, 12.154], [2.323, 2.173, 16.057], [1.878, 2.569, 18.69], [10.222, 6.252, 14.401], [9.814, 5.76, 16.507], [2.332, 8.849, 16.597], [4.079, 9.492, 16.123], [5.793, 3.053, 10.794], [5.443, 1.5, 14.007], [8.13, 6.246, 16.249], [4.332, 5.634, 18.789], [8.292, 2.059, 17.179], [10.155, 2.064, 19.899], [5.645, 0.368, 15.652], [5.575, 1.485, 12.064]]}, "structure_after_r2SCAN": {"cell_angstrom": [10.5, 10.5, 30.0], "elements": "O O O Si O Si O Si O O O Si Si O Si O Si O O Si O O O Si Si O O O Si Si O Si O Si O Si O Si O Si O O Si O Si O O O O Si O O O O O O O O O O Si O Si O Si O O O O O Si O Hf Hf O Hf O O O O O O Hf O Hf Hf O Hf O Hf O O O O O Hf Hf Hf O O Hf O Hf O O O O Hf Hf O O O Hf O O O Hf O O Hf O O O Hf O O O O O O Hf O Hf O O O Hf O O Hf O O Hf O O O O U O O O O O O Zr O O O U O O U U O O O O O Zr O Zr Zr", "tags": "1110100110100011111010010000001110010101011001001011010100111100100011102221121221221211112211121112121211212121221211222122212121112122121212211111111111111111111111111111", "positions_angstrom": [[2.552, 5.917, 9.997], [5.516, 6.819, 17.109], [4.83, 0.294, 9.932], [3.048, 6.274, 8.523], [5.673, 5.517, 9.693], [3.704, 4.766, 6.058], [3.866, 1.414, 7.569], [3.555, 10.273, 10.869], [1.201, 9.991, 12.191], [5.513, 8.206, 5.443], [6.585, 5.09, 12.127], [8.765, 9.824, 6.376], [5.03, 0.634, 8.385], [2.208, 0.648, 5.62], [1.121, 9.91, 13.826], [4.014, 8.859, 11.483], [5.62, 7.038, 9.091], [6.971, 9.467, 14.884], [8.458, 1.432, 9.866], [8.962, 6.721, 6.567], [2.867, 6.623, 16.316], [8.94, 5.704, 7.847], [10.147, 10.12, 5.532], [0.602, 7.026, 13.319], [7.987, 1.631, 8.363], [7.657, 6.452, 5.597], [0.04, 3.918, 9.004], [5.44, 9.821, 7.494], [5.764, 9.775, 5.887], [8.961, 4.293, 8.644], [3.348, 3.816, 15.844], [5.608, 8.55, 11.664], [0.971, 1.523, 9.368], [3.611, 1.467, 5.968], [2.461, 5.691, 5.455], [5.306, 5.756, 12.883], [8.666, 0.412, 7.566], [8.903, 1.487, 11.376], [1.766, 6.825, 7.702], [1.079, 10.406, 9.126], [6.324, 6.992, 7.641], [8.019, 4.368, 9.972], [2.48, 5.187, 11.419], [6.371, 1.542, 8.436], [6.106, 6.777, 6.035], [7.759, 1.766, 12.46], [8.414, 3.063, 7.714], [5.112, 5.533, 5.632], [2.474, 9.981, 9.754], [1.471, 6.856, 6.093], [6.22, 8.038, 10.22], [10.475, 9.487, 9.908], [4.819, 0.511, 5.292], [1.508, 6.034, 12.413], [8.879, 8.308, 6.972], [3.935, 5.183, 12.144], [3.632, 4.993, 7.679], [3.628, 3.132, 5.646], [1.452, 8.269, 14.128], [10.176, 2.477, 11.404], [10.378, 9.336, 11.502], [5.572, 7.354, 12.744], [1.202, 9.896, 6.038], [1.726, 8.403, 5.558], [6.509, 4.455, 10.631], [1.096, 9.805, 7.642], [4.09, 7.516, 8.722], [7.354, 10.024, 5.559], [9.181, 10.408, 11.865], [1.872, 3.706, 10.995], [0.681, 2.936, 10.18], [10.402, 6.494, 5.825], [4.178, 8.96, 24.222], [9.435, 8.955, 24.234], [5.325, 0.207, 24.656], [3.221, 8.974, 20.479], [1.751, 3.535, 20.904], [0.398, 1.955, 22.838], [1.957, 8.704, 18.86], [5.65, 5.458, 22.837], [5.321, 3.709, 24.651], [4.285, 3.711, 20.781], [4.174, 5.456, 24.221], [8.181, 1.955, 22.651], [5.818, 0.212, 19.261], [1.516, 0.207, 23.12], [7.01, 3.724, 21.004], [0.448, 7.248, 19.421], [6.348, 9.925, 12.132], [3.105, 5.376, 20.493], [0.401, 8.956, 22.839], [8.176, 5.458, 22.65], [1.828, 0.196, 20.732], [10.005, 9.186, 19.622], [4.608, 1.897, 19.046], [1.51, 7.205, 23.116], [8.294, 5.523, 20.474], [3.144, 1.926, 20.464], [6.969, 7.251, 20.992], [2.884, 0.211, 24.595], [0.421, 3.668, 19.129], [0.078, 7.201, 24.649], [5.696, 3.678, 19.243], [5.32, 7.207, 24.653], [0.626, 2.441, 15.492], [7.306, 0.225, 20.906], [8.139, 0.207, 24.613], [5.767, 7.31, 19.096], [4.175, 1.956, 24.224], [4.268, 7.105, 20.468], [2.924, 5.453, 22.632], [7.094, 8.865, 19.016], [1.512, 3.705, 23.117], [2.929, 8.967, 22.634], [4.589, 9.089, 18.884], [5.656, 8.96, 22.842], [8.4, 2.164, 20.638], [6.359, 0.472, 17.255], [2.881, 3.708, 24.59], [9.432, 1.952, 24.234], [0.396, 5.454, 22.834], [9.515, 3.918, 20.594], [8.135, 7.207, 24.607], [6.766, 3.707, 23.133], [0.078, 3.704, 24.652], [6.789, 5.496, 19.154], [2.928, 1.954, 22.633], [0.922, 4.63, 17.016], [2.882, 7.209, 24.585], [9.507, 0.471, 17.625], [8.307, 8.828, 20.59], [5.235, 5.395, 14.444], [9.43, 5.453, 24.233], [9.502, 7.126, 20.868], [8.134, 3.706, 24.607], [8.184, 8.964, 22.651], [0.585, 0.193, 18.84], [0.082, 0.204, 24.654], [1.786, 7.311, 21.022], [6.77, 0.208, 23.136], [4.394, 0.183, 20.832], [5.655, 1.957, 22.843], [6.765, 7.208, 23.134], [2.222, 0.333, 14.506], [1.516, 5.458, 19.305], [8.113, 1.609, 15.192], [3.616, 0.958, 11.939], [4.611, 5.19, 16.462], [0.465, 7.472, 17.188], [1.507, -0.184, 16.976], [9.326, 3.38, 17.684], [5.903, 3.771, 17.159], [3.853, 1.272, 16.525], [7.183, 2.063, 19.051], [8.185, 0.147, 13.929], [10.104, 10.111, 14.322], [9.555, 5.794, 18.736], [10.173, 7.892, 12.217], [2.215, 1.901, 16.08], [1.78, 2.107, 18.55], [10.385, 6.201, 14.478], [9.823, 5.368, 16.492], [2.167, 8.401, 16.562], [3.892, 9.074, 15.952], [5.816, 3.016, 10.842], [5.498, 1.266, 14.075], [8.169, 5.866, 16.146], [4.18, 5.08, 18.657], [8.188, 1.752, 17.139], [10.128, 1.651, 19.89], [5.42, -0.051, 15.58], [5.588, 1.426, 12.109]]}, "run_times": ["melt and quench of 2 cells with the learned potential PET-MAD, 64 runs (172 atoms): 4,223 to 6,069 s each on 4 vCPUs (AMD EPYC).", "r²SCAN relaxation, 127 runs (172 atoms): 439 to 5,403 s each on 16 vCPUs (AMD EPYC, Intel Xeon).", "HSE06 single point, 4 runs (172 atoms): 706 to 1,193 s each on 16 vCPUs (AMD EPYC, Intel Xeon)."]}